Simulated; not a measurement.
{"formula": "La2Ni7", "space_group": "R-3m", "property": "surface energy and work function", "of": {"face": "(0 0 0 1)", "termination": "half a plane of Ni, with La at 0.75 Å beneath it as cut"}, "method": {"name": "r²SCAN on a slab", "program": "dft", "known_error": "In our r²SCAN tests on four faces of Fe and Ni, work functions were 0.25 to 1.0 eV too low, and Fe's mean surface energy matched measurement; other magnets' are untested."}, "notes": ["The slab was started in the crystal's magnetic order, and no other was tried at the face.", "The surface stress is rough: in our test on one face of a metal, it went from 0.8 to 1.9 N/m with the mesh and the thickness.", "The moments are sizes, for each element's outermost atoms, however deep those lie. Each is within a sphere whose radius is about 0.4 of its atom's shortest bond, so a change in that bond at the face changes the value by that alone.", "The cut leaves half of one plane on each side, and a face that ends in a whole plane can have very different values.", "The cut breaks 41.7 La–Ni (2.98 to 3.25 Å), 13.9 La–La (3.25 Å) and 13.9 Ni–Ni (2.59 Å) bonds per nm², for the two new faces together.", "The slab is bare and stoichiometric. A learned potential (PET-OMat) chose its cut and starting positions, from which r²SCAN relaxed it. A reconstruction may have been missed, and no other thickness was tried.", "The remaining notes are on the crystal's structure and ground state.", "r²SCAN can give a metal moments that are too large, or that the real one lacks, and can choose the wrong order."], "caution": "The crystal's structure or ground state is in some doubt; see the notes after the results.", "values": {"surface_energy_J_per_m2": 1.12, "work_function_eV": 2.73, "tensile_surface_stress_averaged_over_directions_N_per_m": 3.4, "outer_atoms_move_out_from_slab_middle_A": {"Ni": -0.33}, "moment_within_spheres_of_topmost_atoms_μB": {"Ni": 0.16}, "their_moment_within_spheres_in_the_crystal_μB": {"Ni": 0.06}}, "structure": {"cell": {"a": 4.991, "c": 36.709}, "sites": [["La", "6c", 0, 0, 0.3539], ["La", "6c", 0, 0, 0.4494], ["Ni", "3a", 0, 0, 0], ["Ni", "6c", 0, 0, 0.1129], ["Ni", "6c", 0, 0, 0.2211], ["Ni", "9d", 0.5, 0, 0.5], ["Ni", "18h", 0.166, 0.834, 0.9413]], "relaxed_in": "r²SCAN", "starting_structure": "a calculated one from the Materials Project", "slab": {"atoms": 36, "thickness_A": 12.2, "surface_cell": {"a": 4.99, "b": 8.64, "gamma": 90.0}}}, "ground_state": {"method": "r²SCAN", "program": "dft", "energy_above_hull_meV_per_atom": 0, "magnetic_order": "ferromagnetic", "kind_of_order_is_decided_in_this_method": false}, "notes_on_the_results": {"notes": ["Another cut of this face gives 1.13 J/m², as the mean of its two sides.", "The remaining notes are on the crystal's structure and ground state.", "The magnetic order is undecided, since the lowest states are too close to rank with confidence."]}, "run_times": {"this_property": ["The learned potential PET-OMat, first guess at the structure, which DFT may not use (18 atoms): 11 s on 4 vCPUs (AMD EPYC).", "The learned potential PET-OMat, screening and relaxations of candidate slabs, 3 runs (at most 96 atoms): from 45 s (1 face) to 5.1 min (12 faces) on 16 vCPUs, summing to 6.7 min.", "r²SCAN relaxation in a fixed cell (18 atoms, 64 k-points, spin-polarised, cell with vacuum, 4 steps): 2.9 min on 4 vCPUs (Intel Xeon Platinum 8375C).", "r²SCAN relaxation in a fixed cell (36 atoms, 40 k-points, spin-polarised, cell with vacuum, 5 steps): 8 s on one H100 GPU.", "r²SCAN relaxation in a fixed cell, 4 runs (54 atoms, 24 k-points, spin-polarised, cell with vacuum): from 3.5 min (5 steps) to 21 min (11 steps) on 16 vCPUs, summing to 37 min.", "r²SCAN single point, 2 runs (18 atoms, spin-polarised): 2.4 min (121 k-points, cell with vacuum) and 5.9 min (726 k-points) on 4 vCPUs (Intel Xeon 6975P-C).", "r²SCAN single point, 8 runs (spin-polarised): from 2.1 min (36 atoms, 77 k-points, cell with vacuum) to 35 min (54 atoms, 55 k-points, cell with vacuum) on 16 vCPUs, summing to 1.7 h.", "Together these used 39 vCPU-hours and 8 s of an H100.", "These runs were for 6 cuts of its faces together."]}}